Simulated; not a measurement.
{"formula": "V3SbO9", "space_group": "Cc", "property": "orbital make-up of the electronic states", "method": {"name": "r²SCAN, with Löwdin's projections of the states", "program": "our DFT code", "known_error": "In our tests on 61 crystals, our DFT code and VASP agreed within 0.05 eV on a centre and 1 point on a share nine times in ten, but another choice of orbitals often changes a share by 10 to 60% of itself, and typically moves a centre by 0.1 eV, or by 0.3 for an early metal's d and 0.7 for a metal's p."}, "notes": ["Our DFT code projects the states on free atoms' orbitals, made orthogonal by Löwdin's method, and our own script averages over energy, so counts and shares are approximate.", "A shell's centre is the mean energy of the middle 80% of its filled states, over all its element's atoms, and its marks are the means around their 10% and 90% points. Its count includes its share of the bonds, so a formally empty shell has one too.", "What a shell has below the lowest energy that is counted, as in the 2s bands of N, O and F, is left out, so its count can be short.", "Energies are from the valence-band top, and states are counted down to −12 eV, or −17 for Sb 5s. A shell may have gaps between its marks, so its centre is a mean and needn't be a level. Weight in a distant band can pull a mark far out, and the centre too.", "The shares of the highest filled and the lowest empty state are means over any states that are degenerate with them. Those within 0.3 eV can differ, since a flatter band nearby can outweigh that state.", "The rest of the states lies in shells that aren't named, such as most elements' outer s, or in no orbital, as between the atoms. Most metals' empty p shells aren't projected on, so their neighbours' counts and shares take in part of that weight.", "These states are calculated without spin–orbit coupling, which would split Sb 5p.", "The remaining notes are on the crystal's structure and ground state.", "In our tests on thirteen oxides of pentavalent V, the gap in r²SCAN was from 13% narrower than the measured one to 30% wider, and more often wider."], "caution": "The crystal's structure or ground state is in some doubt; see the notes after the results.", "values": {"filled_shells": {"V 3d": {"electrons_per_atom": 2.9, "centre_eV": -3.84, "lower_mark_eV": -5.0, "upper_mark_eV": -2.1}, "Sb 5s": {"electrons_per_atom": 1.5, "centre_eV": -5.3, "lower_mark_eV": -8.2, "upper_mark_eV": -0.1}, "Sb 5p": {"electrons_per_atom": 1.3, "centre_eV": -3.85, "lower_mark_eV": -5.1, "upper_mark_eV": -0.3}, "O 2p": {"electrons_per_atom": 4.8, "centre_eV": -2.91, "lower_mark_eV": -4.9, "upper_mark_eV": -1.3}}, "shares_within_0.3_eV_of_the_valence_band_top_percent": {"O 2p": 51, "Sb 5s": 23, "V 3d": 11, "Sb 5p": 10, "the rest": 5}, "shares_within_0.3_eV_of_the_conduction_band_bottom_percent": {"V 3d": 77, "O 2p": 17, "Sb 5p": 2, "the rest": 4}, "shares_of_the_highest_filled_state_percent": {"O 2p": 52, "Sb 5s": 23, "Sb 5p": 11, "V 3d": 7, "the rest": 7}, "shares_of_the_lowest_empty_state_percent": {"V 3d": 79, "O 2p": 13, "Sb 5p": 5, "the rest": 4}}, "structure": {"cell": {"a": 14.661, "b": 7.745, "c": 10.191, "beta": 130.83}, "sites": [["V", "4a", 0, 0.0581, 0], ["V", "4a", 0.0904, 0.4135, 0.9151], ["V", "4a", 0.3725, 0.1538, 0.5617], ["Sb", "4a", 0.2436, 0.2701, 0.7415], ["O", "4a", 0.0696, 0.2001, 0.9532], ["O", "4a", 0.085, 0.1163, 0.6088], ["O", "4a", 0.1227, 0.4495, 0.5726], ["O", "4a", 0.1984, 0.4144, 0.9106], ["O", "4a", 0.2599, 0.2063, 0.5642], ["O", "4a", 0.3139, 0.0893, 0.3719], ["O", "4a", 0.37, 0.4922, 0.8175], ["O", "4a", 0.4702, 0.3314, 0.6209], ["O", "4a", 0.4586, -0.0175, 0.7109]], "relaxed_in": "r²SCAN", "starting_structure": "a calculated one from the Alexandria database"}, "ground_state": {"method": "r²SCAN", "program": "our DFT code", "energy_above_hull_meV_per_atom": 32, "magnetic_order": "none"}, "notes_on_the_results": {"notes": ["The remaining notes are on the crystal's structure and ground state.", "The crystal's relaxation moved far from the starting structure."]}, "run_times": {"this_property": ["Our DFT code, r²SCAN single point with density of states (26 atoms, 4×4×4 k-mesh, 9×9×9 k-mesh for the density of states): 2.9 min on 16 vCPUs (AMD EPYC)."]}}